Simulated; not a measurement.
{"formula": "AgHg2AlS4", "space_group": "I-42m", "property": "point defect", "of": {"defect": "N on S's site"}, "method": {"name": "DD-RSH-CAM supercell at one k-point, with the atoms held where r²SCAN left them after a search in PBEsol, and corrected for its size", "program": "VASP 6.6.1, with our DFT code for the band gap and the permittivities, and pydefect 0.10.1 for the correction", "known_error": "Four deep acceptors' levels were 0.4 to 1.2 eV deeper than measured."}, "notes": ["Charges from +3 to −1 were calculated, in a supercell of 48 atoms whose images lie 10.8 Å apart. There, at one mean-value k-point, away from Γ, VASP relaxed 17 defect structures with PBEsol, and then, with r²SCAN, the best at each charge that the defect held. A relaxation stops, often at its first step in the second functional, once it is predicted to gain under 4 meV more in the first or 8 meV in the second, and that gain is counted. One that runs out of steps may have up to 50 meV left. The size correction (after Kumagai and Oba) uses a static permittivity of 12.3 to 17.8 by axis.", "VASP then ran DD-RSH-CAM on four of the defect's structures and on the perfect cell, with the atoms held. Those are the states that were stable in r²SCAN or might become so, and the hybrid hasn't tested any other charge. The valence-band top is the perfect cell's highest level, moved by r²SCAN's step from its k-point to the true top, and the gap of 2.0 eV is DD-RSH-CAM's by our DFT code. These values leave out spin–orbit coupling, which narrows the ground state's gap by 0.03 eV. DD-RSH-CAM's share of exact exchange falls from 100% at short range to 14% at long range, which is the inverse of the crystal's electronic permittivity, and is half way between at 0.4 Å.", "Only the nearest neighbours are listed, so longer bonds may be left out.", "The remaining notes are on the crystal's structure and ground state.", "r²SCAN puts Cu's and Ag's filled d levels too high, so such a compound's gap is typically 0.6 to 1.1 eV too narrow, and can close."], "structure": {"cell": {"a": 5.837, "c": 11.056}, "sites": [["Ag", "2a", 0, 0, 0], ["Hg", "4d", 0, 0.5, 0.25], ["Al", "2b", 0, 0, 0.5], ["S", "8i", 0.2283, 0.2283, 0.3865]], "relaxed_in": "r²SCAN", "starting_structure": "a calculated one, made by putting other elements into a structure from the Materials Project or the Crystallography Open Database and relaxing it with the learned potential PET-OMat"}, "values": {"host_band_gap_eV": 1.99, "stable_charges": [1, -1], "further_charges_may_be_stable": true, "transition_levels": [{"charges": "+1/-1", "above_valence_band_eV": 0.83, "below_conduction_band_eV": 1.17}]}, "ground_state": {"method": "r²SCAN", "program": "our DFT code", "energy_above_hull_meV_per_atom": 22, "magnetic_order": "none"}, "notes_on_the_results": {"notes": ["As the Fermi level rises through the gap, the defect's charge goes from +1 to −1. (+1/−1) lies 0.83 eV above the valence-band top and 1.17 eV below the conduction-band bottom. It takes more than one electron at once, but there the charge 0 lies 0.09 eV higher, so near that a negative U isn't shown.", "Counting from the valence-band top, the study from r²SCAN's energies, in HSE06's gap of 1.6 eV, has (+1/0) at 0.34 eV; (0/−1) at 0.54 eV. That puts (+1/0) 1.22 eV and (0/−1) 1.03 eV below HSE06's conduction-band bottom. That study's energy at a charge of 0 isn't plain r²SCAN's, whose self-interaction tends to spread a carrier. The trapped hole's energy is taken from its orbital, as calculated in the same structure without that carrier.", "At a charge of −1, it has 1 Al at 1.82 Å, 2 Hg at 2.18 Å and 1 Ag at 2.28 Å, where S had 1 Al at 2.26 Å, 2 Hg at 2.56 Å and 1 Ag at 2.57 Å. At a charge of +1, it has 1 S at 1.77 Å, 1 Al at 1.84 Å, 1 Hg at 2.19 Å and 1 Ag at 2.40 Å, where S had 1 Al at 2.26 Å, 2 Hg at 2.56 Å and 1 Ag at 2.57 Å (of which 1 Hg is now 4.28 Å away), and lies 1.1 Å off the site, and one S atom has moved 0.9 Å towards the defect's site.", "With self-interaction taken out, the study in r²SCAN traps a hole 0.54 eV from the valence-band top, at a charge of 0. Methods can differ by half an eV or more on such a carrier, even on one structure."]}, "run_times": {"this_property": ["Our DFT code, r²SCAN DFPT permittivity and Born charges with their ground state (8 atoms, 147 k-points, 8×8×8 k-mesh for the density and further k-points of its own for the field's response): 31 s on 16 vCPUs (AMD EPYC).", "Our DFT code, RPA@r²SCAN dielectric matrix at one q-point with its ground state (8 atoms, 4 k-points, 786 empty bands, 150 eV screening cutoff): 12 s on 16 vCPUs (AMD EPYC).", "Our DFT code, DD-RSH-CAM single point (8 atoms, 75 k-points): 35 s on 16 vCPUs (AMD EPYC).", "Our DFT code, DD-RSH-CAM's screened stand-in single point with band energies (8 atoms, 75 k-points, bands at 2 k-points): 53 s on 16 vCPUs (AMD EPYC).", "Our DFT code, HSE06 single point with band energies (8 atoms, 75 k-points, bands at 2 k-points): 39 s on 16 vCPUs (AMD EPYC).", "Our DFT code, r²SCAN single point with band energies (8 atoms, 5×5×5 k-mesh, bands at 4 k-points): 10 s on 4 vCPUs (AMD EPYC).", "Our DFT code, r²SCAN DFPT Γ-point phonons, permittivity and Born charges with their ground state (8 atoms, 147 k-points, 8×8×8 k-mesh for the density and further k-points of its own for the field's response): 38 s on 16 vCPUs (AMD EPYC).", "Our DFT code, r²SCAN DFPT Γ-point phonons with their ground state (8 atoms, 432 k-points): 45 s on 16 vCPUs (AMD EPYC).", "pydefect, finite-size charge corrections, 24 runs: 2 to 5 s each on 4 vCPUs, summing to 64 s.", "Its runs, timed or not, include those on the perfect crystal, and the semilocal search for the defect's structures."]}}